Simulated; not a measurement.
{"formula": "LaBi2", "space_group": "Cmmm", "property": "orbital make-up of the electronic states", "method": {"name": "r²SCAN+rVV10, with Löwdin's projections of the states", "program": "our DFT code", "known_error": "In our tests on 61 crystals, our DFT code and VASP agreed within 0.05 eV on a centre and 1 point on a share nine times in ten, but another choice of orbitals often changes a share by 10 to 60% of itself, and typically moves a centre by 0.1 eV, or by 0.3 for an early metal's d and 0.7 for a metal's p."}, "notes": ["Our DFT code projects the states on free atoms' orbitals, made orthogonal by Löwdin's method, and our own script averages over energy, so counts and shares are approximate.", "A shell's centre is the mean energy of the middle 80% of its filled states, over all its element's atoms, and its marks are the means around their 10% and 90% points. Its count includes its share of the bonds, so a formally empty shell has one too.", "Energies are from the Fermi level, and states are counted down to −12 eV, or −17 for La 5d, Bi 6s and Bi 6p. A shell may have gaps between its marks, so its centre is a mean and needn't be a level. Weight in a distant band can pull a mark far out, and the centre too.", "Densities of states are of both spins, and are converged to about 5%, except beside narrow peaks and in dips. Those at the Fermi level are averaged over about 0.1 eV, so beside a steep edge they take in its tail.", "The rest of the states lies in shells that aren't named, such as most elements' outer s, or in no orbital, as between the atoms. Most metals' empty p shells aren't projected on, so their neighbours' counts and shares take in part of that weight.", "The d shell of La is wide enough to take in part of the neighbours' states, so its weight in the filled states and at the Fermi level can be too high.", "The f shell of La is empty in the free atom, so its count is mixed in from other states, and its weight in the filled states and at the Fermi level depends much on the projection.", "These states are calculated without spin–orbit coupling, which would split Bi 6p."], "structure": {"cell": {"a": 4.702, "b": 17.206, "c": 4.726}, "sites": [["La", "4i", 0, 0.3576, 0], ["Bi", "2a", 0, 0, 0], ["Bi", "2c", 0.5, 0, 0.5], ["Bi", "4j", 0, 0.183, 0.5]], "relaxed_in": "r²SCAN+rVV10", "starting_structure": "a calculated one from the Alexandria database"}, "values": {"filled_shells": {"La 5d": {"electrons_per_atom": 2.1, "centre_eV": null, "lower_mark_eV": null, "upper_mark_eV": -0.7}, "La 4f": {"electrons_per_atom": 0.2, "centre_eV": -1.37, "lower_mark_eV": -4.3, "upper_mark_eV": -0.2}, "Bi 6s": {"electrons_per_atom": 1.7, "centre_eV": -11.01, "lower_mark_eV": -12.1, "upper_mark_eV": -7.8}, "Bi 6p": {"electrons_per_atom": 3.3, "centre_eV": -2.69, "lower_mark_eV": -4.8, "upper_mark_eV": -0.9}}, "states_at_the_fermi_level_per_eV_per_atom": 0.44, "mean_states_per_eV_per_atom_in_ranges_from_the_fermi_level": {"−1.5 to 0 eV": 0.45, "−0.3 to 0 eV": 0.42, "0 to 0.3 eV": 0.55, "0 to 1.5 eV": 0.74}, "shares_at_the_fermi_level_percent": {"Bi 6p": 56, "La 5d": 27, "La 4f": 9, "Bi 6s": 4, "the rest": 4}, "states_at_the_fermi_level_per_eV_per_atom_of_its_element": {"La 5d": 0.35, "La 4f": 0.12, "Bi 6s": 0.027, "Bi 6p": 0.37}}, "ground_state": {"method": "r²SCAN+rVV10", "program": "our DFT code", "energy_above_hull_meV_per_atom": 23, "magnetic_order": "none"}, "notes_on_the_results": {"notes": ["Part of La 5d lies far down, among the s bands, which pull its lower mark down to −8.8 eV, and can pull its centre too, which comes out at −2.71 eV, so neither is given as a value.", "Within 1.5 eV of the Fermi level the density of states, per eV and atom and averaged over about 0.1 eV, is highest (1.91) at the upper end of that range. Within 1.5 eV of the Fermi level it is lowest (0.30) at −0.90 eV.", "The remaining notes are on the crystal's structure and ground state.", "The crystal lies 23 meV per atom above another structure of this formula, one from our own calculations in space group C2/m."]}, "run_times": {"this_property": ["Our DFT code, r²SCAN+rVV10 single point with density of states (6 atoms, 8×8×8 k-mesh, 3,150-point k-mesh for the density of states): 26 s on 16 vCPUs (AMD EPYC)."]}}